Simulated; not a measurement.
{"formula": "C13H7F4N", "space_group": "Pc", "property": "band gap", "method": {"name": "HSE06, without phonons or spin–orbit coupling, but for the values that name the coupling", "program": "dft", "known_error": ""}, "notes": ["Coordinates of k are in the reciprocal axes of the conventional cell."], "values": {"band_gap_eV": 3.09, "gap_type": "indirect", "valence_top_at": "zone-boundary point k = (0.5, 0.5, 0)", "conduction_bottom_at": "zone-boundary point k = (0.5, 0, 0)", "least_direct_gap_eV": 3.15, "least_direct_gap_at": "zone-boundary point k = (0.5, 0.5, 0)", "band_gap_with_spin_orbit_eV": 3.09}, "structure": {"cell": {"a": 4.469, "b": 9.947, "c": 11.995, "beta": 109.74}, "sites": [["C", "2a", 0, 0.0134, 0], ["C", "2a", 0.0096, 0.1032, 0.9118], ["C", "2a", 0.0184, 0.4666, 0.4574], ["C", "2a", 0.049, 0.3835, 0.3686], ["C", "2a", 0.2186, 0.4528, 0.5731], ["C", "2a", 0.2294, 0.0312, 0.1127], ["C", "2a", 0.2375, 0.2033, 0.9332], ["C", "2a", 0.2771, 0.2851, 0.393], ["C", "2a", 0.4548, 0.1324, 0.1338], ["C", "2a", 0.4517, 0.354, 0.599], ["C", "2a", 0.4625, 0.2199, 0.0439], ["C", "2a", 0.4829, 0.2699, 0.51], ["C", "2a", 0.7293, 0.1677, 0.5416], ["H", "2a", 0.1896, 0.5182, 0.6408], ["H", "2a", 0.2346, 0.0353, 0.6848], ["H", "2a", 0.2966, 0.2198, 0.3235], ["H", "2a", 0.6112, 0.3416, 0.6893], ["H", "2a", 0.6305, 0.1422, 0.2215], ["H", "2a", 0.6391, 0.2982, 0.0585], ["H", "2a", 0.8815, 0.1684, 0.6345], ["N", "2a", 0.762, 0.0839, 0.4655], ["F", "2a", 0.2307, 0.2843, 0.8423], ["F", "2a", 0.7878, 0.4407, 0.9278], ["F", "2a", 0.7921, 0.0952, 0.8031], ["F", "2a", 0.8459, 0.4017, 0.2577]], "relaxed_in": "r²SCAN+rVV10", "starting_structure": "a measured one from the Crystallography Open Database"}, "ground_state": {"method": "r²SCAN+rVV10", "program": "dft", "energy_above_hull_meV_per_atom": 363, "band_gap_eV": 2.42, "magnetic_order": "none"}, "notes_on_the_results": {"notes": ["Spin–orbit coupling doesn't change the gap in r²SCAN on this structure, and so is taken not to change HSE06's."]}, "run_times": {"this_property": ["HSE06 single point with band energies (50 atoms, 20 k-points, bands at 6 k-points): 64 s on 16 vCPUs (Intel Xeon).", "r²SCAN single point, 2 runs (50 atoms): 6 s (20 k-points) and 18 s (84 k-points) on 16 vCPUs (Intel Xeon).", "r²SCAN single point with band energies, 3 runs (50 atoms, 20 k-points): from 15 s (bands at 36 k-points) to 27 s (bands at 76 k-points) on 16 vCPUs (Intel Xeon), summing to 57 s.", "r²SCAN+SOC single point with band energies (50 atoms, 20 k-points, with a search for the band edges over many further k-points): 3.0 min on 16 vCPUs (Intel Xeon).", "Together these used 86 vCPU-minutes.", "Of these, the runs added for a study of the band edges with spin–orbit coupling (methods run: r²SCAN, r²SCAN+SOC) used 69 vCPU-minutes.", "A calculation may also rest on runs that weren't added for it."]}}